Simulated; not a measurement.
{"film": "amorphous In–Sn oxide (In:Sn = 5:1)", "defect": "an oxygen vacancy", "series": "Oxygen vacancies in amorphous In–Sn oxide (In:Sn = 5:1), from site to site", "method": "Plane-wave PAW DFT in our DFT code, at the one k-point (¼, ¼, ¼) and at the film's own fixed lattice. r²SCAN found the structures, with the middle of a smooth cutoff at 330 eV in the searches and then at 540 eV. HSE06, DD-PBE0 and HISS are single points at those structures, at 510 eV. DD-PBE0 has 1/ε∞ = 0.242 of exact exchange, by the film's calculated ε∞, and HISS is a double range-separated hybrid. An even number of electrons was relaxed without spin, and then tested for a lower magnetic state in r²SCAN, but in the hybrids only at saddles with a narrow gap. \"HSE06, relaxed\" is no single point, but has each structure converged again in HSE06. At each charge DFT relaxed starting structures about the site, and for a full shell that stayed there a learned potential proposed more. The lowest form at the site was taken, which needn't be the lowest in the cell. Where hops were searched, it then settled, step by step, into any lower minimum that it reaches with its electrons kept, either over less than 0.2 eV or, if that minimum is no hop away, by a way no higher than its lowest hop. Values are for the settled form unless they say otherwise. A vacancy lies at that O site of the perfect film which is left over when all O are matched to those by the least movement, so it can move while trapped electrons stay on some of the same metals. An ionised one often settles at another site, and its main level then includes that move. Annealing, which wasn't done, would let an ionised one find lower sites and the glass close up further about it, and so raise its levels. Where no other start held two electrons, some moved metals or an O by 1 to 3 Å to make room for them, and how fast such a form arises is unknown. A formation energy has the Fermi level at the conduction edge, counts O from ½O₂ and H from ½H₂ at rest, and has Kumagai and Oba's correction for a charge's images. A level (q/q′) is the Fermi level at which those charges tie. Levels are counted from the same method's conduction edge in the perfect cell, with its atoms at rest, so a negative one is in the gap and a positive one in the band. That edge is at Γ, from a 2×2×2 mesh. Electrons that spread over more than a quarter of the atoms are the band's, and give no value. Atoms' shares and charges, lengths and harmonic wavenumbers are r²SCAN's. A free energy adds the ideal gas and three modes for each atom that comes or goes, and no other change in the film's vibrations or edges. To see whether the glass itself had relaxed, each full shell's form was undone, with any missing O put back in the best of up to 25 holes. A form one hop away wasn't, and may include such a gain. It's the end of one of the lowest few hops, and others may end lower. A metal counts as bonded to O and to H within 2.65 and 2.45 Å for In and 2.6 and 2.35 Å for Sn. A bond to O is broken or made if it passes that by 0.15 Å on both sides. Coordinates are in Å from the O, the vacant site, the H or the middle of two H.", "film's_making": "The film is modelled by 6 cubic and periodic cells of 155 atoms, with no surface and no hydrogen of their own. They're fully oxidised (In at +3, Sn at +4), so no cation dopes them, and they have no carriers. A learned potential cooled each from a melt, at 30 K/ps from 1,900 to 700 K, at no pressure. Its cations began mixed at random, and cells so small can't show whether they would separate. 3 more of this film's cells were dropped for beginning to crystallise. r²SCAN relaxed the cells to zero pressure, though a cube keeps a shear stress, mostly of 1 to 2 GPa, and aged them: it put a vacancy (neutral, and +2) or a proton at each O, or a hydride beside each metal atom, relaxed, undid that and relaxed again, and kept forms that were over 0.04 eV lower with no O–O or metal–metal bond. A wider search can still find lower ones. A sputtered or ALD film isn't made so, and its structure may differ.", "known_errors": "A random sample of defects was repeated, across some tens of amorphous oxides of In or Sn with various other cations. At the same structures, 34 r²SCAN levels differed in VASP by 0.03 eV, and 70 formation energies by 0.05 (root mean squares; 2 and 4% of the gap). From each method's conduction edge, 136 levels lay on average 0.53 eV higher in r²SCAN than in the RPA with G₀W₀'s edge, and 0.38 higher in HSE06 (20 and 14% of G₀W₀'s gap). DD-PBE0's and HISS's differed from the RPA's by 2 and 4% of it (root mean squares), though their gaps are 19 and 23% wider. None of those was a one-electron level, or that of a hydroxyl's own search. The following tests are of the same methods in amorphous In–Ga–Zn oxides, and not in this film. At 34 sites r²SCAN's search was repeated with twice the effort and another seed. Of their 60 forms, 49 kept their energy within 0.05 eV. Seven came out lower, by up to 0.4 eV (about 30% of r²SCAN's gap), and four higher, by up to 0.75. Forms in five compositions were relaxed again in cells eight times as large, in r²SCAN at the lower cutoff and with no new search. Some bare vacancies then gave their electrons to the band, and fell by 0.4 to 1.5 eV (30% of r²SCAN's gap or more), so the small cell can hold forms that a film wouldn't. They were all three neutral ones whose filled level lay within 0.3 eV of the conduction edge, three of 13 from there to 0.7, and seven of nine at +1 within 0.6, but none of 13 deeper forms. With electrons kept at the defect, 39 levels moved by 0.05 eV (root mean square; 4% of that gap), and 81 formation energies by 0.06, but 20 others, in which more than five atoms move over 0.5 Å, by 0.18 (15%). Where the ionised vacancy barely stays at its site, how far it settles depends on the search. ", "lab_check": "Nothing that this method gives for defects in this film has been checked against measurements. Against six measured amorphous oxides with Sn or Mg, HSE06's gaps were on average 31% too narrow, and HISS's and DD-PBE0's 12 and 15% off (root mean squares). What follows is of the same method in oxides of In, Ga and Zn alone. We found no measured thermodynamic level or formation energy of this defect in an amorphous film, so those and their trends with composition are unchecked. In crystalline ZnO, each method makes the vacancy deep, with no stable +1 charge, as is observed. Its filled level's depth there was 32% (1.0 eV) less than its absorption peak's energy in HSE06, which misses our bar of 0.8 eV, and 9 to 11% less in DD-PBE0 and HISS. With no bar set, 53 neutral vacancies' filled levels in amorphous InGaZnO₄ were compared with the mean optical depths of states in two sorts of transistor, which were put down to vacancies only by comparison with DFT. On average HSE06's were 17 and 31% too shallow, DD-PBE0's 36 and 13% too deep, and HISS's within 15%. HSE06's gap of amorphous InGaZnO₄ is 21% under measured ones, and DD-PBE0's and HISS's are 8 to 9% over.", "cell": {"atoms": "In50 Sn10 O95", "side_Å": 12.67, "film's_density_g/cm³": 6.92}, "site": "cell 4, site 121 (In4), an O that was chosen at random, apart from its cell's others, but its defect then led to a lower form of the cell, in which it needn't be a typical one", "that_O_in_the_perfect_film": {"its_metals_(and_how_many_O_each_has)": "In at 2.04 Å (4 O), In at 2.14 Å (5 O), In at 2.27 Å (6 O), In at 2.47 Å (6 O)", "Bader_charge_e": -1.23, "electron's_potential_energy_over_the_mean_at_O_eV": -0.0, "atoms_within_3.5_Å_xyz": "O 0.00 0.00 0.00; In 0.78 1.84 0.40; In 1.61 -1.18 -0.80; In -0.99 0.50 -1.98; In -2.06 -0.70 1.17; O -2.56 0.55 -0.52; O 0.16 -1.27 -2.40; O 0.93 1.35 -2.21; O 1.83 -0.05 2.07; O -1.41 0.72 2.51; O -1.18 -2.53 1.50; O 3.38 0.02 -0.32"}, "cell's_gap_eV": {"r²SCAN": 1.04, "HSE06": 2.03, "DD-PBE0": 2.64, "HISS": 3.01, "HSE06, relaxed": 2.21}, "calculated_static_permittivity_in_the_correction": 17.0, "charges": [{"charge": "+2", "starting_structures": "27, of which 1 went to another place or bonding", "film's_change": {"furthest_move": "O by 1.23 Å", "move_over_0.5_Å": "2 O", "bonds_broken": "5 In–O", "bonds_made": "4 In–O"}, "atoms_within_3.5_Å_xyz": "O 0.83 0.85 -1.09; In 0.57 1.99 0.60; O -0.80 0.86 1.84; In 1.73 -1.06 -0.90; O -2.31 0.48 -0.55; In -0.95 0.57 -2.18; In -2.13 -0.66 1.27; O 1.83 -0.12 2.01; O 0.21 -1.19 -2.53; O -1.15 -2.46 1.47; O 2.06 -2.81 0.16", "formation_energy_eV": {"r²SCAN": 1.19, "HSE06": 1.14, "DD-PBE0": 1.71, "HISS": 2.11, "HSE06, relaxed": 1.2}, "of_which_the_images'_correction_in_r²SCAN_eV": 0.27, "a_lower_form_one_hop_away": {"hop": "the vacancy moves", "barrier_in_r²SCAN_eV": 0.87, "formation_energy_eV": {"r²SCAN": 1.02, "HSE06": 1.03, "DD-PBE0": 1.58, "HISS": 2.04, "HSE06, relaxed": 1.1}}}, {"charge": "+1", "starting_structures": "4, of which 4 gave electrons to the conduction band", "no_form": "r²SCAN found none here, and the hybrids weren't tried."}, {"charge": "0", "starting_structures": "36, of which 11 gave electrons to the conduction band", "trapped_electrons": {"of_the_highest_filled_level": "In with 4 O has 22% (and gains 0.61 e), In with 4 O has 7% (and gains 0.20 e)", "closest_of_those_metals": "In–In at 3.28 Å, against 3.35 in the perfect film"}, "film's_change": {"furthest_move": "In by 0.53 Å", "move_over_0.5_Å": "1 In", "bonds_broken": "1 In–O", "bonds_made": "1 In–O"}, "atoms_within_3.5_Å_xyz": "In 0.74 1.74 0.36; In 1.75 -1.17 -0.78; O -2.32 0.45 -0.47; In -0.99 0.55 -2.13; O 0.13 -1.29 -2.13; O 1.71 0.04 1.98; In -2.23 -0.77 1.31; O 0.93 1.34 -2.26; O -1.43 0.71 2.51; O -1.13 -2.50 1.52; O 3.47 -0.01 -0.30", "trapped_electrons'_Kohn–Sham_level_eV": {"r²SCAN": 0.1, "HSE06": -0.19, "DD-PBE0": -0.75, "HISS": -0.46, "HSE06, relaxed": -0.56}, "formation_energy_eV": {"r²SCAN": 2.84, "HSE06": 2.68, "DD-PBE0": 2.7, "HISS": 3.26, "HSE06, relaxed": 2.6}}], "level_(+2/0)_from_the_conduction_edge_eV": {"r²SCAN": 0.82, "HSE06": 0.77, "DD-PBE0": 0.5, "HISS": 0.57, "HSE06, relaxed": 0.7}, "that_level_with_the_lower_forms_one_hop_away_eV": {"r²SCAN": 0.91, "HSE06": 0.82, "DD-PBE0": 0.56, "HISS": 0.61, "HSE06, relaxed": 0.75}, "stable_charge_at_the_conduction_edge,_before_any_hop": {"r²SCAN": "+2", "HSE06": "+2", "DD-PBE0": "+2", "HISS": "+2", "HSE06, relaxed": "+2"}, "those_methods_agree_on_it": true, "notes": ["Adding this defect and undoing it lowered the cell by 0.18 eV in r²SCAN, so the search began again from the lower cell, in which the chosen O may have moved, and all values are counted from that.", "At charge 0, in r²SCAN and HSE06, the highest filled level lies over the conduction edge or within 0.3 eV of it, so in a larger cell the band may take its electrons.", "At charge 0, r²SCAN's search found a way under 0.2 eV high on which it gives electrons to the conduction band.", "HSE06's relaxation of the perfect film moved an atom by 0.6 Å, so its formation energies may include a change of the film's own."], "note_on_the_runs": "A run of rough relaxations has up to four, with the time of all and the steps of the longest.", "run_times": ["rough r²SCAN relaxations of a search, in our DFT code, 54 runs (154 to 155 atoms): 65 to 1,219 s each on 4 vCPUs (AMD EPYC, AMD EPYC 9755, Intel Xeon).", "relaxations with a learned potential, and not DFT, 3 runs (154 atoms): 7 to 11 s each on one shared H100.", "r²SCAN relaxation and single point, in our DFT code, 5 runs (154 to 155 atoms): 172 to 273 s each on 8 vCPUs (AMD EPYC, AMD EPYC 9755).", "single points in HSE06, DD-PBE0, HISS, with the search for lower states, in our DFT code, 3 runs (154 to 155 atoms): 36 to 57 s each on one H100.", "HSE06 relaxation and single point, in our DFT code, 3 runs (154 to 155 atoms): 22 to 38 s each on one H100.", "the molecule O₂ in each method, in our DFT code (2 atoms): 290 s on 8 vCPUs (AMD EPYC).", "r²SCAN force constants by finite differences, in our DFT code (155 atoms): 231 s on 8 vCPUs (AMD EPYC 9755).", "single points in r²SCAN, HSE06, DD-PBE0, HISS, with the search for lower states, in our DFT code (155 atoms): 106 s on one H100.", "single points in HSE06, with the search for lower states, in our DFT code (155 atoms): 34 s on one H100."]}